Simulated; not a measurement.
{"formula": "La2GaBi", "space_group": "Cmcm", "property": "electric field gradients and quadrupole couplings", "method": {"name": "r²SCAN+rVV10", "program": "dft", "known_error": "In our tests on 74 crystals, 83 quadrupole couplings of various elements lay typically 10% from the measured ones, and within 25% four times in five, though small ones can be far off."}, "notes": ["The gradients are for atoms at rest. Vzz is the tensor's principal value of largest size. A coupling is the size of eQVzz/h, for the isotope's tabulated quadrupole moment Q (Stone, IAEA, INDC(NDS)-0833, 2021, and for Bi arXiv:2503.19488). A site's number counts its element's sites in the structure's order. The gradients are calculated with harder PAW data than usual, which can change the gradients at elements other than Bi by about a tenth.", "Spin–orbit coupling is left out, which can move the gradients at and beside Bi. In our tests it moved some heavy elements' by next to nothing, and Bi's in Bi₂Se₃ by over half."], "caution": "Some of these results are doubtful; see the notes after them.", "structure": {"cell": {"a": 4.704, "b": 24.824, "c": 4.493}, "sites": [["La", "4c", 0, 0.0574, 0.25], ["La", "4c", 0, 0.3205, 0.25], ["Ga", "4c", 0, 0.4664, 0.25], ["Bi", "4c", 0, 0.1879, 0.25]], "relaxed_in": "r²SCAN+rVV10", "starting_structure": "a guess, made by putting other elements into a known structure and scaling its cell"}, "values": {"sites": {"La1": {"Vzz_1e21_V_per_m2": -2.62, "asymmetry": 0.67, "isotope": "139La", "quadrupole_coupling_size_MHz": 13.0, "highest_NQR_line_MHz": 2.66}, "La2": {"Vzz_1e21_V_per_m2": 5.53, "asymmetry": 0.14, "isotope": "139La", "quadrupole_coupling_size_MHz": 27.6, "highest_NQR_line_MHz": 5.9}, "Ga": {"Vzz_1e21_V_per_m2": -6.69, "asymmetry": 0.4, "isotope": "69Ga", "quadrupole_coupling_size_MHz": 27.7, "highest_NQR_line_MHz": 14.2}, "Bi": {"Vzz_1e21_V_per_m2": -0.18, "asymmetry": 0.61, "Vzz_axis": "along b (towards a neighbouring La)", "isotope": "209Bi", "quadrupole_coupling_size_MHz": 1.84, "highest_NQR_line_MHz": 0.296}}}, "ground_state": {"method": "r²SCAN+rVV10", "program": "dft", "energy_above_hull_meV_per_atom": 70, "magnetic_order": "none"}, "notes_on_the_results": {"notes": ["At Bi, a coarser mesh of k-points changes the gradient by 11%.", "By Löwdin's projections, Bi's p orbital along the axis of Vzz holds 1.27 electrons, and the two across it 1.28 each on average. These counts move charge from anions to cations, so they compare only between sites with like neighbours, and to about 0.03 electron. In our tests an imbalance of under 0.2 electron followed the gradient poorly.", "At La1, La2 and Ga, a coarser mesh of k-points may change the gradient by up to a quarter, or by 0.04 × 10²¹ V/m² where it is small."]}, "run_times": {"this_property": ["r²SCAN+rVV10 single point with electric field gradients, 2 runs (8 atoms, 800 eV cutoff): 66 s (704 k-points) and 1.9 min (1,620 k-points) on 16 vCPUs (AMD EPYC).", "r²SCAN+rVV10 single point (8 atoms, 336 k-points): 18 s on 16 vCPUs (AMD EPYC).", "Together these used 53 vCPU-minutes."]}}